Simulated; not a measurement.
{"material": "amorphous SiO₂/largely crystalline HfO₂ with an oxide layer of 75% Ta and 25% Mo", "family": "dipole layers between amorphous silica and largely crystalline hafnia", "design": {"dopant": "Mo", "codopant": "Ta", "share": 75}, "added_cations_1e14_per_cm2": {"Mo": 1.81, "Ta": 5.44}, "method": "Learned potentials made this structure. NEP89 quenched the two films, and PET-MAD relaxed them, and then, with every mass set to 25 u, melted the middle of the stack at 5000 K, held it at 3200 K for 4.5 ps, cooled it to 1400 K in 9 ps and then to 100 K, and relaxed it. r²SCAN at 500 eV (PAW, Γ point, dipole correction) then relaxed it for up to 12 steps, towards 0.12 eV/Å. Atoms tagged 0 stayed where the potentials put them, and those tagged 2 moved as one body. The undoped stacks' and crystalline oxides' values were calculated beforehand in the DFT code, with the same PAW files. A threshold shift is the vacuum step of a blank, which is the same stack with a layer of HfO₂, less this stack's.", "check_against_measurements": "This method missed its check: for six elements, differences between mean shifts were 0.32 V off, where 0.25 was allowed and predicting no change gives 0.44. That supports a large change's direction, and not its size. The other quantities are unchecked. No measured shift was compared for Mo.", "limits": "There is no silicon channel, gate metal or fixed charge, and the layer was put at the interface by hand. The potentials have no explicit long-range electrostatics. PET-MAD's energies favour large dipoles more than r²SCAN's do, so it probably exaggerates differences between layers. The slab's free faces can set its gap. The melt's height is fixed by an assumed volume for each oxide, which the added thickness mostly repeats.", "note": "This is one small glass. Its step scatters from glass to glass by 0.6 to 1.2 V, depending on the layer, so only the mean of many is a prediction. A state's shares are as the DFT code divides it among the atoms, and another division would give other shares.", "zero_of_the_shifts": "The blank only adds HfO₂ to HfO₂, which should shift nothing, yet its vacuum step lies 0.26 ± 0.05 V from that of the stack with no layer, for an unknown cause. So the zero of these shifts is unsure by about that much, and those from the blank were mostly more negative than the measured ones.", "threshold_shift_of_all_cells_V": {"mean": -0.332, "standard_error": 0.071, "cells": 123, "mean_from_the_stack_with_no_layer": -0.061}, "r2SCAN": {"vacuum_step_hafnia_less_silica_eV": -0.722, "slab_gap_eV": 1.963, "highest_filled_state_shares": {"Si": 0.0, "O": 0.95, "Hf": 0.05, "Mo": 0.0, "Ta": 0.0}, "lowest_empty_state_shares": {"Si": 0.0, "O": 0.38, "Hf": 0.01, "Mo": 0.59, "Ta": 0.03}, "threshold_shift_V": -0.751, "largest_force_left_eV_per_angstrom": 0.24, "dopants": {"Mo": {"effective_coordination_number": 4.06, "oxygen_bond_angstrom": 1.794, "share_of_its_oxygens_on_Si": 0.12, "share_of_its_oxygens_on_Hf": 0.25}, "Ta": {"effective_coordination_number": 5.03, "oxygen_bond_angstrom": 1.93, "share_of_its_oxygens_on_Si": 0.26, "share_of_its_oxygens_on_Hf": 0.56}}, "Si_O_Si_bridges": 43, "oxygens_on_one_Si": 10, "O_O_bonds": 0}, "structure_from_the_learned_potentials": {"cell_angstrom": [10.5, 10.5, 30.0], "elements": "Si Si O O O O O Si O O Si O O O Si O O O Si O O Si Si O O O O Si O O O O Si O Si O Si O Si O O O O O Si O Si Si Si O O Si Si O O O O O O Si O O O O O Si O Si Si O Si O O O O Hf O Hf Hf Hf O O O O O O Hf Hf Hf O O O Hf Hf Hf O O O O O Hf O O O O Hf Hf O O Hf O Hf O O O Hf Hf O O O Hf Hf O O Hf O Hf Hf O Hf O Hf O O O O O O O O O O O O Mo O O O Ta Ta O Ta O Ta O O O Ta O O O Mo O O O O O O Ta O O O O", "tags": "00011101010000001100100100011011000111101101111110000000010110110001011022212212211211211212211211212222111122221212121212111122212211111111222211111111111111111111111111111", "positions_angstrom": [[7.484, 8.54, 6.203], [7.099, 0.85, 6.191], [1.597, 6.34, 5.86], [5.764, 0.972, 12.052], [5.144, 2.725, 16.692], [8.398, 8.668, 11.396], [4.735, 9.194, 8.869], [1.558, 9.1, 11.602], [6.748, 2.186, 5.325], [8.363, 0.734, 11.349], [2.865, 2.581, 6.328], [6.34, 3.605, 7.435], [8.898, 7.745, 6.249], [1.711, 3.65, 5.891], [1.023, 4.974, 6.502], [5.766, 0.5, 7.091], [3.097, 5.937, 12.649], [8.627, 9.787, 16.917], [5.43, 6.338, 5.966], [4.28, 2.982, 5.688], [6.692, 2.607, 10.238], [6.027, 9.98, 8.341], [9.657, 0.68, 8.021], [10.044, 2.797, 11.462], [5.428, 6.012, 7.581], [2.886, 7.628, 7.817], [1.308, 4.886, 8.104], [1.804, 7.733, 16.615], [1.524, 6.17, 10.333], [9.919, 5.189, 6.31], [6.63, 0.123, 9.653], [0.722, 4.936, 12.545], [6.574, 5.019, 8.218], [10.076, 2.051, 8.816], [5.82, 3.424, 5.894], [1.654, 3.134, 10.062], [6.872, 1.132, 10.866], [3.509, 1.861, 13.263], [1.613, 6.142, 11.95], [6.456, 7.503, 5.537], [3.73, 1.707, 10.568], [9.949, 4.632, 9.707], [7.07, 8.876, 7.751], [1.19, 7.673, 12.302], [5.646, 3.843, 10.487], [6.508, 5.048, 9.844], [0.028, 3.483, 12.848], [4.478, 1.991, 12.024], [9.188, 9.952, 10.754], [3.097, 2.569, 7.927], [2.08, 8.963, 5.731], [1.762, 10.338, 6.562], [2.645, 7.499, 6.213], [8.332, 1.097, 7.211], [2.472, 10.2, 8.005], [7.482, 9.965, 5.391], [10.321, 6.966, 8.261], [2.5, 8.899, 10.276], [4.007, 6.961, 5.523], [0.498, 5.761, 9.169], [0.747, 0.484, 15.54], [2.395, 1.121, 5.807], [9.346, 10.041, 9.137], [4.26, 3.996, 9.635], [0.201, 0.15, 6.891], [9.241, 6.435, 7.14], [7.943, 5.784, 7.831], [0.029, 3.114, 9.956], [3.154, 8.936, 8.739], [0.208, 9.922, 11.282], [3.136, 2.832, 9.51], [5.884, 4.93, 5.239], [5.65, 4.194, 22.745], [5.652, 7.694, 22.738], [8.177, 0.7, 22.939], [0.086, 7.682, 20.704], [8.174, 7.698, 22.936], [4.393, 0.694, 24.322], [5.391, 0.764, 20.606], [9.643, 4.196, 24.334], [2.923, 7.691, 22.929], [5.928, 0.213, 16.429], [6.844, 5.894, 17.73], [0.403, 0.707, 22.741], [9.467, 2.357, 20.67], [6.844, 2.462, 21.069], [4.395, 4.192, 24.328], [0.297, 10.079, 17.234], [0.3, 0.763, 20.596], [5.683, 2.446, 24.702], [4.9, 5.544, 15.479], [0.399, 4.194, 22.751], [9.643, 7.697, 24.323], [8.067, 6.121, 19.358], [0.097, 4.124, 20.62], [3.244, 2.44, 24.757], [9.558, 9.497, 20.946], [7.216, 4.215, 15.818], [0.435, 9.449, 24.685], [4.25, 9.512, 20.793], [1.812, 9.445, 23.218], [0.401, 7.693, 22.74], [2.927, 0.697, 22.932], [3.244, 9.442, 24.743], [6.78, 7.914, 19.222], [8.053, 2.368, 19.211], [5.384, 4.022, 20.629], [8.971, 4.25, 19.098], [8.494, 5.952, 24.756], [9.647, 0.698, 24.326], [5.654, 0.704, 22.743], [1.808, 2.444, 23.231], [1.532, 7.794, 19.329], [5.683, 9.445, 24.69], [3.955, 7.752, 19.098], [7.059, 5.946, 23.227], [1.574, 4.144, 17.06], [8.175, 4.197, 22.948], [4.287, 2.426, 20.585], [3.245, 5.947, 24.754], [5.408, 7.678, 20.608], [7.062, 9.449, 23.226], [1.676, 9.544, 21.078], [8.13, 1.902, 17.017], [8.085, 9.486, 19.538], [6.365, 3.654, 18.855], [4.392, 7.691, 24.317], [1.807, 5.941, 23.23], [8.496, 9.448, 24.754], [2.729, 6.04, 19.381], [0.434, 5.949, 24.702], [7.059, 2.448, 23.233], [6.814, 5.919, 20.969], [6.118, 7.56, 12.899], [6.792, 9.482, 21.152], [9.262, 7.77, 19.082], [6.837, 0.647, 19.182], [2.415, 9.091, 17.318], [9.557, 5.948, 20.872], [3.399, 0.522, 15.434], [8.496, 2.447, 24.761], [5.683, 5.946, 24.694], [0.435, 2.444, 24.705], [2.924, 4.193, 22.945], [7.67, 8.211, 13.105], [1.96, 6.252, 17.287], [2.483, 2.371, 17.208], [9.482, 0.543, 18.872], [8.667, 3.202, 15.551], [2.824, 9.358, 19.426], [8.07, 1.538, 14.626], [4.015, 1.322, 17.019], [1.403, 2.444, 21.104], [5.655, 4.629, 17.15], [8.645, 6.993, 13.736], [1.578, 5.928, 21.102], [5.102, 3.534, 11.996], [2.048, 0.886, 14.125], [2.282, 4.575, 15.142], [7.528, 9.539, 14.42], [0.974, 2.364, 13.578], [7.565, 0.289, 15.887], [9.288, 3.766, 13.832], [2.146, 10.006, 12.857], [1.355, 4.42, 19.029], [2.591, 7.489, 15.164], [4.306, 5.795, 20.665], [1.417, 0.19, 18.891], [3.353, 5.896, 14.548], [0.277, 8.227, 16.488], [10.248, 3.728, 16.488], [4.103, 0.353, 18.684], [4.022, 4.867, 18.111]]}, "structure_after_r2SCAN": {"cell_angstrom": [10.5, 10.5, 30.0], "elements": "Si Si O O O O O Si O O Si O O O Si O O O Si O O Si Si O O O O Si O O O O Si O Si O Si O Si O O O O O Si O Si Si Si O O Si Si O O O O O O Si O O O O O Si O Si Si O Si O O O O Hf O Hf Hf Hf O O O O O O Hf Hf Hf O O O Hf Hf Hf O O O O O Hf O O O O Hf Hf O O Hf O Hf O O O Hf Hf O O O Hf Hf O O Hf O Hf Hf O Hf O Hf O O O O O O O O O O O O Mo O O O Ta Ta O Ta O Ta O O O Ta O O O Mo O O O O O O Ta O O O O", "tags": "00011101010000001100100100011011000111101101111110000000010110110001011022212212211211211212211211212222111122221212121212111122212211111111222211111111111111111111111111111", "positions_angstrom": [[7.484, 8.54, 6.203], [7.099, 0.85, 6.191], [1.597, 6.34, 5.86], [5.855, 1.003, 12.052], [5.627, 2.447, 16.24], [8.128, 8.567, 11.208], [4.735, 9.194, 8.869], [1.574, 8.993, 11.591], [6.748, 2.186, 5.325], [8.42, 0.638, 11.324], [2.865, 2.581, 6.328], [6.34, 3.605, 7.435], [8.898, 7.745, 6.249], [1.711, 3.65, 5.891], [1.023, 4.974, 6.502], [5.766, 0.5, 7.091], [3.415, 5.866, 12.241], [9.049, 9.485, 16.528], [5.43, 6.338, 5.966], [4.28, 2.982, 5.688], [6.815, 2.626, 10.255], [6.027, 9.98, 8.341], [9.657, 0.68, 8.021], [10.188, 2.701, 11.42], [5.428, 6.012, 7.581], [2.886, 7.628, 7.817], [1.308, 4.886, 8.104], [2.362, 7.577, 16.157], [1.533, 6.234, 10.282], [9.919, 5.189, 6.31], [6.628, 0.167, 9.627], [1.0, 4.847, 12.45], [6.574, 5.019, 8.218], [10.076, 2.051, 8.816], [5.82, 3.424, 5.894], [1.724, 3.16, 10.02], [6.954, 1.13, 10.859], [3.671, 1.964, 13.306], [1.853, 6.084, 11.865], [6.456, 7.503, 5.537], [3.806, 1.747, 10.597], [9.983, 4.616, 9.724], [7.07, 8.876, 7.751], [1.455, 7.581, 12.377], [5.742, 3.844, 10.476], [6.561, 5.075, 9.842], [0.255, 3.433, 12.751], [4.588, 2.039, 12.036], [9.119, 9.796, 10.711], [3.097, 2.569, 7.927], [2.08, 8.963, 5.731], [1.762, 10.338, 6.562], [2.645, 7.499, 6.213], [8.332, 1.097, 7.211], [2.472, 10.2, 8.005], [7.482, 9.965, 5.391], [10.321, 6.966, 8.261], [2.496, 8.882, 10.249], [4.007, 6.961, 5.523], [0.5, 5.764, 9.168], [1.016, 0.417, 15.449], [2.395, 1.121, 5.807], [9.36, 10.013, 9.113], [4.362, 3.971, 9.603], [0.201, 0.15, 6.891], [9.241, 6.435, 7.14], [7.943, 5.784, 7.831], [0.098, 3.104, 9.927], [3.154, 8.936, 8.739], [0.086, 9.54, 11.302], [3.208, 2.836, 9.505], [5.884, 4.93, 5.239], [6.134, 3.982, 22.369], [6.136, 7.483, 22.362], [8.662, 0.489, 22.563], [0.548, 7.462, 20.339], [8.659, 7.487, 22.56], [4.878, 0.482, 23.946], [5.855, 0.541, 20.256], [10.127, 3.985, 23.958], [3.408, 7.479, 22.553], [6.35, -0.04, 16.071], [7.041, 5.68, 17.562], [0.887, 0.495, 22.365], [9.942, 2.145, 20.237], [7.325, 2.253, 20.704], [4.879, 3.98, 23.952], [0.723, 9.759, 16.989], [0.77, 0.557, 20.232], [6.168, 2.234, 24.326], [5.596, 5.27, 15.052], [0.883, 3.983, 22.375], [10.128, 7.486, 23.947], [8.528, 5.924, 18.983], [0.588, 3.91, 20.201], [3.728, 2.228, 24.381], [10.037, 9.275, 20.61], [7.853, 3.994, 15.819], [0.919, 9.237, 24.309], [4.735, 9.3, 20.414], [2.296, 9.233, 22.842], [0.885, 7.481, 22.364], [3.412, 0.486, 22.556], [3.729, 9.23, 24.367], [7.254, 7.731, 18.86], [8.45, 2.185, 18.865], [5.837, 3.782, 20.286], [9.374, 4.05, 18.69], [8.978, 5.74, 24.38], [10.131, 0.486, 23.95], [6.138, 0.493, 22.367], [2.292, 2.233, 22.855], [1.984, 7.617, 18.97], [6.167, 9.234, 24.314], [4.416, 7.55, 18.726], [7.544, 5.735, 22.852], [2.24, 4.026, 16.598], [8.659, 3.986, 22.572], [4.745, 2.192, 20.299], [3.729, 5.735, 24.378], [5.879, 7.443, 20.219], [7.546, 9.237, 22.85], [2.169, 9.348, 20.711], [8.56, 1.593, 16.742], [8.553, 9.274, 19.212], [6.727, 3.355, 18.492], [4.876, 7.48, 23.942], [2.291, 5.73, 22.854], [8.98, 9.236, 24.378], [3.163, 5.847, 18.965], [0.918, 5.737, 24.326], [7.544, 2.236, 22.857], [7.284, 5.722, 20.599], [5.886, 7.256, 13.047], [7.254, 9.266, 20.794], [9.747, 7.575, 18.688], [7.3, 0.419, 18.842], [2.856, 8.906, 17.001], [10.019, 5.729, 20.475], [3.761, 0.134, 15.071], [8.98, 2.235, 24.386], [6.167, 5.734, 24.318], [0.92, 2.232, 24.329], [3.408, 3.982, 22.569], [7.517, 7.92, 12.903], [2.402, 6.142, 16.909], [2.983, 2.158, 16.576], [9.951, 0.234, 18.501], [9.232, 2.966, 15.363], [3.293, 9.166, 19.071], [8.655, 1.263, 14.351], [4.497, 1.034, 16.571], [1.864, 2.246, 20.712], [6.055, 4.379, 16.747], [8.563, 6.687, 13.327], [2.048, 5.712, 20.701], [5.223, 3.581, 11.994], [2.27, 0.829, 14.051], [2.993, 4.66, 14.75], [7.757, 9.263, 14.082], [1.143, 2.319, 13.534], [8.022, 0.083, 15.587], [9.479, 3.761, 13.664], [2.166, 10.075, 12.676], [1.802, 4.231, 18.581], [3.378, 7.385, 14.858], [4.778, 5.537, 20.18], [1.896, 0.019, 18.546], [4.141, 5.887, 14.046], [0.851, 8.062, 15.884], [10.853, 3.523, 16.131], [4.539, 0.186, 18.298], [4.302, 4.561, 17.551]]}, "run_times": ["melt and quench of 2 cells with the learned potential PET-MAD, 64 runs (173 atoms): 2,261 to 5,002 s each on 4 vCPUs (AMD EPYC, Intel Xeon).", "r²SCAN relaxation, 128 runs (173 atoms): 143 to 1,154 s each on 16 vCPUs (AMD EPYC, Intel Xeon).", "HSE06 single point, 4 runs (173 atoms): 465 to 1,065 s each on 16 vCPUs (AMD EPYC, Intel Xeon)."]}